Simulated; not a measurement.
{"film": "amorphous SiOCN with 11% H", "gas": "HF", "bond": "Si–N", "reaction": "Si–N + HF → Si–F + H–N", "method": "Plane-wave PAW DFT in VASP 6.6.1, at Γ, in fixed periodic cells with one molecule and no spin. The learned potential PET-MAD, with D3(BJ), proposed paths from each bond's roomiest sides, chose the bonds that DFT repeats, and chose the optimiser's steps. r²SCAN+rVV10 converged every minimum and saddle on its own forces at 400 eV, and relaxed down both sides of each saddle. Vibrations, and the energies that an outcome or a doubt quotes, are also at those settings. The other energies are single points at those structures, at 600 eV and with harder PAW datasets for most non-metals, in r²SCAN+rVV10, r²SCAN, rev-vdW-DF2 and PBE0-D3(BJ), of which the last three may prefer other structures. The top and the products were also tried as a triplet and with opposed spins, in r²SCAN+rVV10.", "cells": "The film is modelled by 5 periodic cells, with no surface, which were chosen from 12 for a low energy and a wide gap. Each was built from chosen groups, with no dangling bond, by Wooten, Winer and Weaire's bond switching on our own rough springs, at a chosen 2.25 g/cm³, so its chemistry is assumed, and a deposited film has more defects. The learned potential PET-MAD-S 1.6 then relaxed each, with or without a brief anneal, and kept whichever of 40 or more local disturbances lowered it, and r²SCAN+rVV10 relaxed it to zero stress. This record uses 3 of them, with their atoms relaxed again in VASP.", "atoms_in_a_cell": {"Si": 40, "O": 40, "N": 18, "C": 10, "H": 14}, "check_against_measurements": "These reactions missed our check against the literature, which is thin, and covers only H₂O and H₂ at Si–O, Ge–O, Si–Si and Si–N. With zero-point energies, r²SCAN+rVV10's lowest energies of reaction were 0.5 to 1.6 eV under four measured enthalpies, in silica, a sodium silicate and amorphous silicon, with one sign right. That mean error of 1.1 eV, or 530% of their size, misses both our first mark of 35% and the looser 0.3 eV that replaced it. Looking afterwards, we found each measured value between our lowest and typical ones, so these quickly made cells' most strained bonds are probably weaker than those that such measurements see. Only two of three measured orders were right, as H₂ came out harder to free from silicon than from its nitride. Two barriers met their mark of 25% on average, which says little: H₂'s release from silicon was 36% too high, and SiO₂'s typical barrier for H₂O matched a value that a model only extrapolates from the growth of cracks.", "known_errors": "In 14 such reactions of small molecules, all four functionals put the top too low against CCSD(T), by 0.16 to 0.23 eV on average (12 to 18%). So their agreement doesn't bound the error, and a rate may be 10³ to 10⁴ times too high at 25 °C, though tunnelling would raise the true one. Their energies of reaction were 0.03 to 0.05 eV off (4 to 8%). At 26 bonds in films, none of them a sulphide or selenide, our second DFT code agreed in r²SCAN+rVV10 to about 0.01 eV (1 to 2%). So did a 2×2×2 mesh, but for In₂O₃ and silicon's Si–Si, where it was 0.05 to 0.08 eV higher (3 to 13%). The search can miss the molecule's lowest pose near a bond, which leaves a barrier too low. The rest is by the learned potential. In a cell twice as wide, tops moved by 0.05 eV on average (3%) and products by 0.08 eV (13%), mostly down. The choice of random bonds leaves a typical value unsure by about 0.2 eV (11% of a top, and 27% of an energy of reaction), and a lowest value depends on these cells' few most strained bonds. In eight cases of silicon's compounds with no metal, a search with twice the effort moved no lowest or median top or energy of reaction by over 0.07 eV (7% of their mean size).", "definitions": "The molecule H–Y splits across one of the film's bonds M–X, to give M–Y and X–H. Here M is Si, X is N, and Y is the molecule's F. Energies over the free gas include the strain of making room in a cell of fixed volume, which a surface would spare, and which can outweigh the bonds' own energies in a dense film or for a large molecule. The molecule reacts alone, inside the film. A second molecule, a surface, a charge or a radical can lower the barrier greatly. Other reactions, as where H goes to an atom that isn't bonded to M, weren't searched, and may be easier or end lower. These products too may lie lower once they have moved further apart. The top is the path's highest saddle, and the barrier counts from the lowest minimum found before it, which is usually the intact molecule near the bond or bound to M. Its way through the film to that minimum isn't included, and may be the slower step. The potential also proposed other forms of the molecule and of the products near the path's two ends, and the ways between those and the path weren't followed. The energy of reaction is that of the products' lowest form found. Where the film relaxed lower once the gas was taken away, energies count from that. Rates are for one bond, by harmonic transition-state theory, with no tunnelling or back reaction. Only the molecule, M, X and X's own H vibrate, none more softly than 60 cm⁻¹. A prefactor goes with the barrier as given, and so holds the zero-point term. The rate at 1 bar is the rate once there times the chance that a molecule is there, in equilibrium with an ideal gas, and free energies have each gas at 1 bar. The film needn't last at these temperatures.", "search": "The cells have 150 such bonds. The potential searched 24 at random, and 24 more whose tops or products were their cell's lowest in a quicker look at the rest. At the random ones it found a saddle at 18, the molecule falling apart once it was put there at 3, the molecule splitting at another bond first at 2 and products that didn't last at 1. Those counts aren't DFT's. At each bond with a barrier the potential then tried eight more poses of the intact molecule, and any in which the film had moved far or settled was passed over. DFT relaxed the lowest if it looked likely to add at least 0.08 eV and a tenth to the barrier, beyond any lasting change of the film at the path's start. ", "summary_eV": {"the lowest top over the free gas": {"r²SCAN+rVV10": -0.15, "r²SCAN": 0.01, "rev-vdW-DF2": -0.09, "PBE0-D3(BJ)": 0.02, "note": "Of the 6 bonds studied, the molecule splits at another bond first at 1."}, "the barrier at the bond with the lowest top": {"r²SCAN+rVV10": 0.68, "r²SCAN": 0.71, "rev-vdW-DF2": 0.66, "PBE0-D3(BJ)": 0.79, "note": "Of the 6 bonds studied, the molecule splits at another bond first at 1."}, "the lowest energy of reaction": {"r²SCAN+rVV10": -1.75, "r²SCAN": -1.61, "rev-vdW-DF2": -1.43, "PBE0-D3(BJ)": -1.58}, "a typical top over the free gas": {"r²SCAN+rVV10": 1.09, "r²SCAN": 1.29, "rev-vdW-DF2": 1.05, "PBE0-D3(BJ)": 1.3, "note": "It's over 2 bonds. Of the 3 typical bonds studied, the molecule splits at another bond first at 1. M and X stay bonded at 2 of them."}, "a typical barrier": {"r²SCAN+rVV10": 1.65, "r²SCAN": 1.67, "rev-vdW-DF2": 1.5, "PBE0-D3(BJ)": 1.72, "note": "It's over 2 bonds. Of the 3 typical bonds studied, the molecule splits at another bond first at 1. M and X stay bonded at 2 of them."}, "a typical energy of reaction": {"r²SCAN+rVV10": 0.41, "r²SCAN": 0.6, "rev-vdW-DF2": 0.47, "PBE0-D3(BJ)": 0.6, "note": "It's over 3 bonds. M and X stay bonded at 3 of them."}}, "methods_agree_on": {"the sign of the lowest energy of reaction": true, "the sign of a typical energy of reaction": true, "the order of the bonds' tops": true, "the order of their energies of reaction": true}, "bonds": [{"cell": 1, "atoms_M_and_X": [21, 81], "chosen_for": "a low top", "outcome": "The path has 2 saddles. The barrier counts from another minimum of the molecule's, which lies 0.34 eV under the path's start. With the rest of the film held, the reacting atoms have no unstable vibration at the top, so their softest stands in for it, and any rate is rougher. M and X stay bonded in the products.", "over_the_free_gas_and_the_bare_film_eV": {"before the top": {"r²SCAN+rVV10": -0.64, "r²SCAN": -0.5, "rev-vdW-DF2": -0.55, "PBE0-D3(BJ)": -0.53}, "top": {"r²SCAN+rVV10": 0.02, "r²SCAN": 0.18, "rev-vdW-DF2": 0.1, "PBE0-D3(BJ)": 0.13}, "products": {"r²SCAN+rVV10": -0.2, "r²SCAN": -0.05, "rev-vdW-DF2": -0.03, "PBE0-D3(BJ)": -0.12}}, "barrier_eV": {"r²SCAN+rVV10": 0.66, "r²SCAN": 0.67, "rev-vdW-DF2": 0.65, "PBE0-D3(BJ)": 0.66}, "r²SCAN+rVV10": {"zero-point_energies_to_add_eV": {"before the top": 0.07, "top": 0.11, "products": 0.14}, "each_step's_start,_saddle_and_end_over_the_path's_start,_at_the_search's_settings,_eV": [[0.0, 0.04, -0.21], [-0.21, 0.29, 0.09]], "bare_film": {"M's_neighbours_Å": "O 1.63, O 1.69, N 1.73, C 1.93", "X's_neighbours_Å": "Si 1.73, Si 1.75, Si 1.78", "angles_at_X_from_M_degrees": [107, 135], "distances_Å": {"M–X": 1.73}, "Bader_charges": {"M": 3.07, "X": -2.31}, "gap_at_Γ_eV": {"r²SCAN+rVV10": 4.89, "PBE0-D3(BJ)": 6.67}}, "before the top": {"distances_Å": {"M–X": 1.73, "M–Y": 3.33, "Y–H": 0.98, "X–H": 3.44}, "Bader_charges": {"M": 3.08, "X": -2.3, "Y": -0.8, "H": 0.72}, "Y's_neighbours_Å": "H 0.98", "gap_at_Γ_eV": {"r²SCAN+rVV10": 4.91, "PBE0-D3(BJ)": 6.7}}, "top": {"distances_Å": {"M–X": 1.87, "M–Y": 1.98, "Y–H": 1.82, "X–H": 1.03}, "Bader_charges": {"M": 3.09, "X": -2.04, "Y": -0.86, "H": 0.49}, "gap_at_Γ_eV": {"r²SCAN+rVV10": 4.79, "PBE0-D3(BJ)": 6.57}}, "products": {"distances_Å": {"M–X": 1.94, "M–Y": 1.71, "Y–H": 2.02, "X–H": 1.03}, "Bader_charges": {"M": 3.12, "X": -2.0, "Y": -0.86, "H": 0.46}, "Y's_neighbours_Å": "Si 1.71", "gap_at_Γ_eV": {"r²SCAN+rVV10": 4.86, "PBE0-D3(BJ)": 6.64}}, "atoms_about_M_at_the_top_Å": "Si(M) 0.00 0.00 0.00; O -1.41 -0.53 -0.61; O -0.61 0.52 1.58; N(X) 0.85 1.65 -0.24; C 1.27 -1.38 0.23; F(Y) 0.76 -0.14 -1.83; H(H) 1.44 1.37 -1.04; Si -2.03 -2.04 -0.36; Si 2.10 -1.00 1.81; Si 2.00 1.94 1.16; Si 2.48 -1.30 -1.23; N 2.88 0.53 1.52; Si 0.21 3.21 -0.98; O 1.05 2.28 2.38; H 3.22 1.17 -1.61; C 3.64 0.22 -1.24; O 2.15 -2.12 -2.64; O 1.47 3.36 -1.98; O 0.19 4.16 0.32; O 3.06 3.08 0.70", "rates": {"25 °C": {"log10_prefactor_per_s": 11.2, "log10_rate_once_there_per_s": 0.1, "log10_rate_at_1_bar_per_s": 0.1, "its_range_over_the_methods": [-0.2, 0.3], "free_energy_of_reaction_eV": 0.36}, "400 °C": {"log10_prefactor_per_s": 11.6, "log10_rate_once_there_per_s": 6.6, "log10_rate_at_1_bar_per_s": 4.2, "its_range_over_the_methods": [3.0, 4.2], "free_energy_of_reaction_eV": 0.95}, "900 °C": {"log10_prefactor_per_s": 11.7, "log10_rate_once_there_per_s": 8.8, "log10_rate_at_1_bar_per_s": 4.6, "its_range_over_the_methods": [3.9, 4.6], "free_energy_of_reaction_eV": 1.72}}}}, {"cell": 2, "atoms_M_and_X": [2, 90], "chosen_for": "low products", "outcome": "The path has one saddle. The barrier counts from another minimum of the molecule's, which lies 0.37 eV under the path's start. That minimum was found close by in another search, which may not be among these runs.", "over_the_free_gas_and_the_bare_film_eV": {"before the top": {"r²SCAN+rVV10": -0.83, "r²SCAN": -0.7, "rev-vdW-DF2": -0.75, "PBE0-D3(BJ)": -0.78}, "top": {"r²SCAN+rVV10": 0.44, "r²SCAN": 0.58, "rev-vdW-DF2": 0.49, "PBE0-D3(BJ)": 0.56}, "products": {"r²SCAN+rVV10": -1.75, "r²SCAN": -1.61, "rev-vdW-DF2": -1.43, "PBE0-D3(BJ)": -1.58}}, "barrier_eV": {"r²SCAN+rVV10": 1.26, "r²SCAN": 1.28, "rev-vdW-DF2": 1.24, "PBE0-D3(BJ)": 1.34}, "r²SCAN+rVV10": {"zero-point_energies_to_add_eV": {"before the top": 0.05, "top": 0.03, "products": 0.12}, "top's_imaginary_wavenumber_with_the_rest_of_the_film_held_per_cm": 226, "bare_film": {"M's_neighbours_Å": "O 1.62, O 1.65, N 1.69, N 1.75", "X's_neighbours_Å": "Si 1.75, Si 1.78, Si 1.80", "angles_at_X_from_M_degrees": [125, 126], "distances_Å": {"M–X": 1.75}, "Bader_charges": {"M": 3.18, "X": -2.29}, "gap_at_Γ_eV": {"r²SCAN+rVV10": 4.34, "PBE0-D3(BJ)": 6.04}}, "before the top": {"distances_Å": {"M–X": 1.75, "M–Y": 3.76, "Y–H": 1.04, "X–H": 4.61}, "Bader_charges": {"M": 3.18, "X": -2.29, "Y": -0.79, "H": 0.69}, "Y's_neighbours_Å": "H 1.04", "gap_at_Γ_eV": {"r²SCAN+rVV10": 4.38, "PBE0-D3(BJ)": 6.07}}, "top": {"distances_Å": {"M–X": 1.89, "M–Y": 2.16, "Y–H": 1.37, "X–H": 1.13}, "Bader_charges": {"M": 3.18, "X": -2.13, "Y": -0.81, "H": 0.56}, "gap_at_Γ_eV": {"r²SCAN+rVV10": 4.41, "PBE0-D3(BJ)": 6.09}}, "products": {"distances_Å": {"M–X": 3.33, "M–Y": 1.58, "Y–H": 3.32, "X–H": 1.01}, "Bader_charges": {"M": 3.23, "X": -2.0, "Y": -0.84, "H": 0.47}, "Y's_neighbours_Å": "Si 1.58", "gap_at_Γ_eV": {"r²SCAN+rVV10": 4.28, "PBE0-D3(BJ)": 5.95}}, "atoms_about_M_at_the_top_Å": "Si(M) 0.00 0.00 0.00; O -1.56 0.32 -0.25; O -0.20 -1.67 0.03; N 1.06 0.03 1.32; N(X) 0.83 0.77 -1.51; H(H) 0.92 1.63 -0.79; F(Y) 0.22 2.13 0.28; H 1.25 0.98 1.63; Si -0.17 1.83 -2.70; Si 2.42 0.36 -2.28; O 2.04 -0.67 -3.49; O 0.56 3.31 -2.68; N 2.86 1.86 -3.01; H 2.99 3.43 -0.07", "rates": {"25 °C": {"log10_prefactor_per_s": 12.7, "log10_rate_once_there_per_s": -8.6, "log10_rate_at_1_bar_per_s": -8.6, "its_range_over_the_methods": [-9.9, -8.2], "free_energy_of_reaction_eV": -1.21}, "400 °C": {"log10_prefactor_per_s": 12.7, "log10_rate_once_there_per_s": 3.2, "log10_rate_at_1_bar_per_s": 1.8, "its_range_over_the_methods": [0.8, 1.8], "free_energy_of_reaction_eV": -0.64}, "900 °C": {"log10_prefactor_per_s": 12.7, "log10_rate_once_there_per_s": 7.2, "log10_rate_at_1_bar_per_s": 3.3, "its_range_over_the_methods": [2.7, 3.3], "free_energy_of_reaction_eV": 0.09}}}}, {"cell": 2, "atoms_M_and_X": [8, 103], "chosen_for": "a low top", "outcome": "The path has 2 saddles.", "over_the_free_gas_and_the_bare_film_eV": {"before the top": {"r²SCAN+rVV10": -0.83, "r²SCAN": -0.7, "rev-vdW-DF2": -0.75, "PBE0-D3(BJ)": -0.78}, "top": {"r²SCAN+rVV10": -0.15, "r²SCAN": 0.01, "rev-vdW-DF2": -0.09, "PBE0-D3(BJ)": 0.02}, "products": {"r²SCAN+rVV10": -0.61, "r²SCAN": -0.47, "rev-vdW-DF2": -0.42, "PBE0-D3(BJ)": -0.45}}, "barrier_eV": {"r²SCAN+rVV10": 0.68, "r²SCAN": 0.71, "rev-vdW-DF2": 0.66, "PBE0-D3(BJ)": 0.79}, "r²SCAN+rVV10": {"zero-point_energies_to_add_eV": {"before the top": 0.07, "top": 0.11, "products": 0.13}, "top's_imaginary_wavenumber_with_the_rest_of_the_film_held_per_cm": 136, "each_step's_start,_saddle_and_end_over_the_path's_start,_at_the_search's_settings,_eV": [[0.0, 0.66, 0.4], [0.4, 0.54, 0.25]], "bare_film": {"M's_neighbours_Å": "O 1.59, O 1.62, O 1.62, N 1.73", "X's_neighbours_Å": "H 1.02, Si 1.72, Si 1.73", "angles_at_X_from_M_degrees": [116, 116], "distances_Å": {"M–X": 1.73}, "Bader_charges": {"M": 3.23, "X": -2.0}, "gap_at_Γ_eV": {"r²SCAN+rVV10": 4.34, "PBE0-D3(BJ)": 6.04}}, "before the top": {"distances_Å": {"M–X": 1.77, "M–Y": 3.54, "Y–H": 1.04, "X–H": 1.45}, "Bader_charges": {"M": 3.22, "X": -1.93, "Y": -0.79, "H": 0.69}, "Y's_neighbours_Å": "H 1.04", "gap_at_Γ_eV": {"r²SCAN+rVV10": 4.38, "PBE0-D3(BJ)": 6.07}}, "top": {"distances_Å": {"M–X": 1.86, "M–Y": 2.25, "Y–H": 1.72, "X–H": 1.04}, "Bader_charges": {"M": 3.22, "X": -1.79, "Y": -0.84, "H": 0.55}, "gap_at_Γ_eV": {"r²SCAN+rVV10": 4.39, "PBE0-D3(BJ)": 6.08}}, "products": {"distances_Å": {"M–X": 3.18, "M–Y": 1.6, "Y–H": 2.81, "X–H": 1.01}, "Bader_charges": {"M": 3.27, "X": -1.64, "Y": -0.86, "H": 0.44}, "Y's_neighbours_Å": "Si 1.60", "gap_at_Γ_eV": {"r²SCAN+rVV10": 4.49, "PBE0-D3(BJ)": 6.2}}, "atoms_about_M_at_the_top_Å": "Si(M) 0.00 0.00 0.00; O -1.10 -1.02 -0.50; O 1.53 -0.50 -0.04; O -0.38 0.00 1.60; N(X) -0.27 1.80 -0.38; F(Y) 0.28 0.35 -2.20; H(H) -0.35 1.75 -1.42; H 0.62 2.30 -0.22; Si 2.78 -0.36 0.98; Si -1.49 2.68 0.60; H -1.39 -0.24 -2.89; H 0.85 -2.14 -2.51; N -0.88 2.47 2.18; O -2.86 1.88 0.44; N -2.00 -1.07 -2.93; H 0.37 1.61 -3.95; O 1.02 4.29 -0.15; H 0.82 -0.49 -4.46; N -1.66 4.36 0.33; O 1.45 3.77 -2.68", "rates": {"25 °C": {"log10_prefactor_per_s": 11.7, "log10_rate_once_there_per_s": 0.2, "log10_rate_at_1_bar_per_s": 0.2, "its_range_over_the_methods": [-1.7, 0.6], "free_energy_of_reaction_eV": -0.07}, "400 °C": {"log10_prefactor_per_s": 12.3, "log10_rate_once_there_per_s": 7.2, "log10_rate_at_1_bar_per_s": 5.6, "its_range_over_the_methods": [4.4, 5.6], "free_energy_of_reaction_eV": 0.49}, "900 °C": {"log10_prefactor_per_s": 12.5, "log10_rate_once_there_per_s": 9.5, "log10_rate_at_1_bar_per_s": 5.4, "its_range_over_the_methods": [4.7, 5.4], "free_energy_of_reaction_eV": 1.21}}}}, {"cell": 2, "atoms_M_and_X": [17, 87], "chosen_for": "being typical", "outcome": "The path has 2 saddles. The barrier counts from another minimum of the molecule's, which lies 0.30 eV under the path's start. With the rest of the film held, the reacting atoms have no unstable vibration at the top, so their softest stands in for it, and any rate is rougher. M and X stay bonded in the products.", "over_the_free_gas_and_the_bare_film_eV": {"before the top": {"r²SCAN+rVV10": -0.63, "r²SCAN": -0.48, "rev-vdW-DF2": -0.56, "PBE0-D3(BJ)": -0.53}, "top": {"r²SCAN+rVV10": 1.31, "r²SCAN": 1.52, "rev-vdW-DF2": 1.2, "PBE0-D3(BJ)": 1.5}, "products": {"r²SCAN+rVV10": 0.68, "r²SCAN": 0.89, "rev-vdW-DF2": 0.73, "PBE0-D3(BJ)": 0.9}}, "barrier_eV": {"r²SCAN+rVV10": 1.94, "r²SCAN": 2.0, "rev-vdW-DF2": 1.76, "PBE0-D3(BJ)": 2.03}, "r²SCAN+rVV10": {"zero-point_energies_to_add_eV": {"before the top": 0.07, "top": 0.12, "products": 0.13}, "each_step's_start,_saddle_and_end_over_the_path's_start,_at_the_search's_settings,_eV": [[0.0, 1.03, 0.6], [0.6, 1.6, 1.01]], "bare_film": {"M's_neighbours_Å": "O 1.60, O 1.62, N 1.72, N 1.72", "X's_neighbours_Å": "Si 1.70, Si 1.72, Si 1.73", "angles_at_X_from_M_degrees": [118, 118], "distances_Å": {"M–X": 1.72}, "Bader_charges": {"M": 3.19, "X": -2.34}, "gap_at_Γ_eV": {"r²SCAN+rVV10": 4.34, "PBE0-D3(BJ)": 6.04}}, "before the top": {"distances_Å": {"M–X": 1.72, "M–Y": 5.53, "Y–H": 0.96, "X–H": 5.8}, "Bader_charges": {"M": 3.19, "X": -2.34, "Y": -0.81, "H": 0.76}, "Y's_neighbours_Å": "H 0.96", "gap_at_Γ_eV": {"r²SCAN+rVV10": 4.34, "PBE0-D3(BJ)": 6.02}}, "top": {"distances_Å": {"M–X": 1.84, "M–Y": 1.94, "Y–H": 2.07, "X–H": 1.04}, "Bader_charges": {"M": 3.2, "X": -2.06, "Y": -0.85, "H": 0.47}, "other_bonds_changed": {"made": {"Si–F(Y)": 1}}, "gap_at_Γ_eV": {"r²SCAN+rVV10": 4.51, "PBE0-D3(BJ)": 6.21}}, "products": {"distances_Å": {"M–X": 1.9, "M–Y": 1.67, "Y–H": 2.63, "X–H": 1.04}, "Bader_charges": {"M": 3.21, "X": -2.05, "Y": -0.87, "H": 0.48}, "Y's_neighbours_Å": "Si 1.67", "gap_at_Γ_eV": {"r²SCAN+rVV10": 4.36, "PBE0-D3(BJ)": 6.08}}, "atoms_about_M_at_the_top_Å": "Si(M) 0.00 0.00 0.00; O -0.60 -0.66 -1.34; O -0.72 0.71 1.27; N 0.49 -1.51 0.84; N(X) 1.60 0.83 -0.37; F(Y) -0.37 1.62 -1.00; H(H) 1.49 0.81 -1.41; Si 1.22 2.56 0.05; Si 1.64 -2.41 -0.16; Si 0.04 -1.61 -2.48; Si -2.30 0.94 1.63; Si 3.20 0.06 -0.21; N 2.81 -1.43 -1.00; O -0.11 3.49 0.28; N 1.87 2.54 1.67; N 1.40 -0.97 -3.28; N 2.33 3.51 -0.92; H 1.35 -0.41 -4.13; O 2.71 1.99 -3.14; C 4.37 1.29 -1.01; Si 3.51 2.66 -1.90", "rates": {"25 °C": {"log10_prefactor_per_s": 10.9, "log10_rate_once_there_per_s": -21.9, "log10_rate_at_1_bar_per_s": -21.9, "its_range_over_the_methods": [-23.4, -18.9], "free_energy_of_reaction_eV": 1.24}, "400 °C": {"log10_prefactor_per_s": 11.1, "log10_rate_once_there_per_s": -3.4, "log10_rate_at_1_bar_per_s": -5.6, "its_range_over_the_methods": [-7.2, -4.8], "free_energy_of_reaction_eV": 1.84}, "900 °C": {"log10_prefactor_per_s": 11.2, "log10_rate_once_there_per_s": 2.8, "log10_rate_at_1_bar_per_s": -1.1, "its_range_over_the_methods": [-2.0, -0.6], "free_energy_of_reaction_eV": 2.62}}}}, {"cell": 2, "atoms_M_and_X": [28, 94], "chosen_for": "being typical", "outcome": "The path has one saddle. M and X stay bonded in the products.", "over_the_free_gas_and_the_bare_film_eV": {"before the top": {"r²SCAN+rVV10": -0.48, "r²SCAN": -0.29, "rev-vdW-DF2": -0.34, "PBE0-D3(BJ)": -0.31}, "top": {"r²SCAN+rVV10": 0.88, "r²SCAN": 1.06, "rev-vdW-DF2": 0.89, "PBE0-D3(BJ)": 1.11}, "products": {"r²SCAN+rVV10": 0.36, "r²SCAN": 0.54, "rev-vdW-DF2": 0.38, "PBE0-D3(BJ)": 0.57}}, "barrier_eV": {"r²SCAN+rVV10": 1.35, "r²SCAN": 1.35, "rev-vdW-DF2": 1.24, "PBE0-D3(BJ)": 1.41}, "r²SCAN+rVV10": {"zero-point_energies_to_add_eV": {"before the top": 0.08, "top": -0.01, "products": 0.13}, "top's_imaginary_wavenumber_with_the_rest_of_the_film_held_per_cm": 652, "bare_film": {"M's_neighbours_Å": "O 1.63, O 1.63, N 1.72, N 1.73", "X's_neighbours_Å": "Si 1.72, Si 1.78, Si 1.80", "angles_at_X_from_M_degrees": [122, 127], "distances_Å": {"M–X": 1.72}, "Bader_charges": {"M": 3.18, "X": -2.3}, "gap_at_Γ_eV": {"r²SCAN+rVV10": 4.34, "PBE0-D3(BJ)": 6.04}}, "before the top": {"distances_Å": {"M–X": 1.73, "M–Y": 2.98, "Y–H": 0.95, "X–H": 3.56}, "Bader_charges": {"M": 3.18, "X": -2.3, "Y": -0.8, "H": 0.76}, "Y's_neighbours_Å": "H 0.95", "gap_at_Γ_eV": {"r²SCAN+rVV10": 4.34, "PBE0-D3(BJ)": 6.04}}, "top": {"distances_Å": {"M–X": 1.83, "M–Y": 2.15, "Y–H": 1.3, "X–H": 1.19}, "Bader_charges": {"M": 3.18, "X": -2.15, "Y": -0.79, "H": 0.57}, "gap_at_Γ_eV": {"r²SCAN+rVV10": 4.21, "PBE0-D3(BJ)": 5.89}}, "products": {"distances_Å": {"M–X": 1.91, "M–Y": 1.72, "Y–H": 1.93, "X–H": 1.04}, "Bader_charges": {"M": 3.2, "X": -2.01, "Y": -0.86, "H": 0.48}, "Y's_neighbours_Å": "Si 1.72", "gap_at_Γ_eV": {"r²SCAN+rVV10": 4.12, "PBE0-D3(BJ)": 5.82}}, "atoms_about_M_at_the_top_Å": "Si(M) 0.00 0.00 0.00; O -0.56 -0.01 -1.53; O -0.59 -1.07 1.08; N 1.62 -0.70 0.03; N(X) 0.28 1.68 0.66; H(H) -0.87 1.54 0.94; F(Y) -1.88 0.95 0.39; Si -0.69 -0.89 2.69; Si 2.04 -1.58 1.52; Si 2.74 -0.15 -1.21; O -1.11 0.66 2.92; Si -0.16 3.19 -0.31; Si 1.44 2.15 2.06; O -1.37 3.12 -1.37; N 1.22 3.66 -1.14; Si 2.66 3.00 -0.52; N 2.51 3.19 1.20; N 0.26 2.97 3.08; O -0.70 4.18 0.87; O -3.39 3.33 0.39", "rates": {"25 °C": {"log10_prefactor_per_s": 13.6, "log10_rate_once_there_per_s": -9.2, "log10_rate_at_1_bar_per_s": -9.5, "its_range_over_the_methods": [-13.0, -9.3], "free_energy_of_reaction_eV": 0.92}, "400 °C": {"log10_prefactor_per_s": 12.9, "log10_rate_once_there_per_s": 2.7, "log10_rate_at_1_bar_per_s": -1.1, "its_range_over_the_methods": [-2.8, -1.1], "free_energy_of_reaction_eV": 1.52}, "900 °C": {"log10_prefactor_per_s": 12.6, "log10_rate_once_there_per_s": 6.8, "log10_rate_at_1_bar_per_s": 1.8, "its_range_over_the_methods": [0.8, 1.8], "free_energy_of_reaction_eV": 2.3}}}}, {"cell": 3, "atoms_M_and_X": [21, 83], "chosen_for": "being typical", "outcome": "By DFT, the molecule splits at another bond first, so only these products are given, as DFT relaxed them from the potential's. M and X stay bonded in the products.", "over_the_free_gas_and_the_bare_film_eV": {"products": {"r²SCAN+rVV10": 0.19, "r²SCAN": 0.38, "rev-vdW-DF2": 0.3, "PBE0-D3(BJ)": 0.34}}, "r²SCAN+rVV10": {"zero-point_energies_to_add_eV": {"products": 0.14}, "bare_film": {"M's_neighbours_Å": "O 1.63, N 1.74, N 1.77, C 1.89", "X's_neighbours_Å": "Si 1.72, Si 1.77, Si 1.80", "angles_at_X_from_M_degrees": [107, 122], "distances_Å": {"M–X": 1.77}, "Bader_charges": {"M": 3.03, "X": -2.31}, "gap_at_Γ_eV": {"r²SCAN+rVV10": 4.68, "PBE0-D3(BJ)": 6.46}}, "products": {"distances_Å": {"M–X": 1.97, "M–Y": 1.74, "Y–H": 2.14, "X–H": 1.03}, "Bader_charges": {"M": 3.08, "X": -2.0, "Y": -0.89, "H": 0.46}, "Y's_neighbours_Å": "Si 1.74", "gap_at_Γ_eV": {"r²SCAN+rVV10": 4.67, "PBE0-D3(BJ)": 6.48}}, "atoms_about_M_in_the_products_Å": "Si(M) 0.00 0.00 0.00; O 0.46 0.38 1.55; F(Y) -0.59 -0.56 -1.54; N -0.06 1.59 -0.75; C 1.46 -1.23 -0.07; N(X) -1.75 -0.73 0.53; H(H) -2.33 -0.50 -0.29; Si -1.34 -2.49 0.41; Si 1.20 1.71 -1.99; Si 0.97 -2.45 -1.54; O -0.22 -2.68 1.57; O -1.82 1.23 2.34; Si -2.73 -0.08 2.01; C -0.77 -3.21 -1.22; O -3.04 1.65 -0.94; O 0.89 -1.77 -3.07; O 1.27 0.80 -3.35; O -2.51 -1.20 -2.97; Si 0.63 -0.50 -4.07; Si -1.97 -2.70 -2.59; O -2.63 -1.13 3.23; N -2.73 -3.37 0.84; H -4.52 -0.15 0.39; C -4.46 0.31 1.40", "rates": {"25 °C": {"free_energy_of_reaction_eV": 0.76}, "400 °C": {"free_energy_of_reaction_eV": 1.37}, "900 °C": {"free_energy_of_reaction_eV": 2.16}}}}], "run_times": ["r²SCAN+rVV10 relaxation of the film alone, in VASP, 3 runs (122 atoms): 182 to 243 s each on 16 vCPUs (AMD EPYC, Intel Xeon).", "a search for the reaction's paths with the learned potential PET-MAD and D3(BJ), 3 runs (124 atoms): 4,446 to 5,988 s each on 8 vCPUs (AMD EPYC).", "r²SCAN+rVV10 search for the saddle and its two sides, in VASP, with the learned potential PET-MAD choosing the steps, 6 runs (124 atoms): 760 to 3,593 s each on 16 vCPUs (AMD EPYC, Intel Xeon).", "r²SCAN+rVV10 relaxation of the products, in VASP, with the learned potential PET-MAD choosing the steps, 6 runs (124 atoms): 180 to 346 s each on 16 vCPUs (AMD EPYC, Intel Xeon).", "r²SCAN+rVV10 relaxation of the film once the gas is taken out, in VASP, with the learned potential PET-MAD choosing the steps, 6 runs (122 atoms): 201 to 358 s each on 16 vCPUs (AMD EPYC, Intel Xeon).", "a search for the molecule's other poses with the learned potential PET-MAD and D3(BJ), 5 runs (124 atoms): 71 to 104 s each on 4 vCPUs (AMD EPYC).", "single points in r²SCAN+rVV10, then rev-vdW-DF2, then r²SCAN, then PBE0-D3(BJ), in VASP, 19 runs (2 to 124 atoms): 238 to 4,288 s each on 16 vCPUs (AMD EPYC, Intel Xeon).", "r²SCAN+rVV10 vibrations of the reacting atoms, by finite differences, in VASP, 22 runs (122 to 124 atoms): 544 to 2,413 s each on 16 vCPUs (AMD EPYC, Intel Xeon).", "r²SCAN+rVV10 single points with no spin, opposed spins and as a triplet, in VASP, 11 runs (124 atoms): 421 to 991 s each on 16 vCPUs (AMD EPYC, Intel Xeon).", "r²SCAN+rVV10 relaxation of the intact molecule, in VASP, with the learned potential PET-MAD choosing the steps (124 atoms): 314 s on 16 vCPUs (AMD EPYC).", "r²SCAN+rVV10 relaxation and vibrations of the free gas, in VASP (2 atoms): 341 s on 16 vCPUs (Intel Xeon)."]}